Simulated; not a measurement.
{"formula": "Ni2GeSi", "space_group": "P2_1/m", "property": "orbital make-up of the electronic states", "method": {"name": "r²SCAN, with Löwdin's projections of the states", "program": "our DFT code", "known_error": "In our tests on 61 crystals, our DFT code and VASP agreed within 0.05 eV on a centre and 1 point on a share nine times in ten, but another choice of orbitals often changes a share by 10 to 60% of itself, and typically moves a centre by 0.1 eV, or by 0.3 for an early metal's d and 0.7 for a metal's p."}, "notes": ["Our DFT code projects the states on free atoms' orbitals, made orthogonal by Löwdin's method, and our own script averages over energy, so counts and shares are approximate.", "A shell's centre is the mean energy of the middle 80% of its filled states, over all its element's atoms, and its marks are the means around their 10% and 90% points. Its count includes its share of the bonds, so a formally empty shell has one too.", "Energies are from the Fermi level, and states are counted down to −12 eV, or −17 for Ge 4s, Ge 4p and Si 3p. A shell may have gaps between its marks, so its centre is a mean and needn't be a level. Weight in a distant band can pull a mark far out, and the centre too.", "Densities of states are of both spins, and are converged to about 5%, except beside narrow peaks and in dips. Those at the Fermi level are averaged over about 0.1 eV, so beside a steep edge they take in its tail.", "The rest of the states lies in shells that aren't named, such as most elements' outer s, or in no orbital, as between the atoms. Most metals' empty p shells aren't projected on, so their neighbours' counts and shares take in part of that weight."], "structure": {"cell": {"a": 5.214, "b": 3.381, "c": 5.72, "beta": 90.08}, "sites": [["Ni", "2e", 0.001, 0.25, 0.2977], ["Ni", "2e", 0.5109, 0.25, 0.1806], ["Ge", "2e", 0.6874, 0.25, 0.588], ["Si", "2e", 0.1834, 0.25, 0.9211]], "relaxed_in": "r²SCAN", "starting_structure": "an ordered model of a disordered alloy, made by putting other elements into a structure from the Materials Project or the Crystallography Open Database and relaxing it with the learned potential PET-OMat"}, "values": {"filled_shells": {"Ni 3d": {"electrons_per_atom": 8.9, "centre_eV": -2.82, "lower_mark_eV": -4.5, "upper_mark_eV": -1.5}, "Ge 4s": {"electrons_per_atom": 1.5, "centre_eV": -9.27, "lower_mark_eV": -12.3, "upper_mark_eV": -3.8}, "Ge 4p": {"electrons_per_atom": 2.9, "centre_eV": -4.39, "lower_mark_eV": -9.0, "upper_mark_eV": -1.3}, "Si 3p": {"electrons_per_atom": 2.9, "centre_eV": -4.56, "lower_mark_eV": -8.9, "upper_mark_eV": -1.5}}, "states_at_the_fermi_level_per_eV_per_atom": 0.27, "mean_states_per_eV_per_atom_in_ranges_from_the_fermi_level": {"−1.5 to 0 eV": 0.39, "−0.3 to 0 eV": 0.26, "0 to 0.3 eV": 0.31, "0 to 1.5 eV": 0.35}, "shares_at_the_fermi_level_percent": {"Ni 3d": 51, "Ge 4p": 18, "Si 3p": 17, "Ge 4s": 5, "the rest": 9}, "states_at_the_fermi_level_per_eV_per_atom_of_its_element": {"Ni 3d": 0.28, "Ge 4s": 0.054, "Ge 4p": 0.19, "Si 3p": 0.18}}, "ground_state": {"method": "r²SCAN", "program": "our DFT code", "energy_above_hull_meV_per_atom": 33, "magnetic_order": "none"}, "notes_on_the_results": {"notes": ["Within 1.5 eV of the Fermi level the density of states, per eV and atom and averaged over about 0.1 eV, is highest (0.82) at the lower end of that range. Within 1.5 eV of the Fermi level it is lowest (0.26) at −0.25 eV."]}, "run_times": {"this_property": ["Our DFT code, r²SCAN single point with density of states (8 atoms, 462 k-points, 2,964-point k-mesh for the density of states): 24 s on 16 vCPUs (AMD EPYC)."]}}